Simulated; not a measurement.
{"formula": "Rb2AlHF4", "space_group": "P4/mmm", "property": "relaxed structure and formation energy", "method": {"name": "r²SCAN", "program": "dft", "known_error": "On oxides and halides in our tests, it missed measured formation enthalpies by 0.07 eV per atom and volumes by 1% on average. Its competing phases and elements may have used any of our builds. Put on one zero, their energies agreed within 0.13 meV per atom in nine of ten, but about one magnetic run in fifty ended in another state."}, "notes": ["A learned potential took the relaxation's first steps, and DFT finished it. No distortion of lower symmetry was looked for, except any that an order of spins or orbitals brings, so the crystal may be unstable against one.", "The hull is built from a list of measured and predicted phases of these elements, in the same method. Most of those were relaxed by a learned potential and then loosely by DFT, which in a few left the potential's cell as it was.", "The formation energy is relative to bcc Rb, fcc Al, H₂ molecules and F₂ molecules.", "Our list of phases has no other structure of this formula, so none was compared.", "The gap of a halide in r²SCAN is typically 25 to 35% too narrow, by our tests."], "structure": {"cell": {"a": 6.259, "c": 3.618}, "sites": [["Rb", "2e", 0, 0.5, 0.5], ["Al", "1a", 0, 0, 0], ["H", "1b", 0, 0, 0.5], ["F", "4j", 0.2029, 0.2029, 0]], "relaxed_in": "r²SCAN", "before_relaxation": {"source": "a calculated one, made by putting other elements into a structure from the Materials Project or the Crystallography Open Database and relaxing it with the learned potential PET-OMat", "space_group": "P4/mmm", "cell": {"a": 6.359, "c": 3.683}, "sites": [["Rb", "2e", 0, 0.5, 0.5], ["Al", "1a", 0, 0, 0], ["H", "1b", 0, 0, 0.5], ["F", "4j", 0.2021, 0.2021, 0]]}}, "values": {"formation_energy_eV_per_atom": -2.858, "energy_above_hull_meV_per_atom": 21, "cohesive_energy_eV_per_atom": 4.23, "band_gap_eV": 5.83, "gap_is_direct": false, "least_direct_gap_eV": 6.52, "density_g_per_cm3": 3.22, "volume_Å3_per_atom": 17.72, "magnetic_order": "none", "dimensions_of_bonding": 3, "is_polar": false, "nearest_neighbours_Å": {"Al–F": 1.8, "Al–H": 1.81, "Rb–F": 2.89}, "neighbours": {"Rb": "8 F at 2.89 Å and 2 H at 3.13 Å", "Al": "4 F at 1.80 Å and 2 H at 1.81 Å [AlF₄H₂ octahedron]", "H": "2 Al at 1.81 Å (180° apart) and 4 Rb at 3.13 Å", "F": "1 Al at 1.80 Å and 4 Rb at 2.89 Å"}, "shortest_distances_of_other_pairs_Å": {"Rb–Al": 3.62, "Rb–Rb": 3.62, "Al–Al": 3.62}, "lowest_mixture_of_other_formulas": [{"formula": "Rb2AlF5", "space_group": "P4/mmm", "share_of_atoms": 0.5, "formation_energy_eV_per_atom": -3.515, "structure_is_by_analogy": true}, {"formula": "Rb3AlF6", "space_group": "I4/m", "share_of_atoms": 0.312, "formation_energy_eV_per_atom": -3.421, "structure_is_from": "OQMD"}, {"formula": "RbAlH4", "space_group": "Pnma", "share_of_atoms": 0.188, "formation_energy_eV_per_atom": -0.281, "structure_is_from": "the Materials Project"}], "energy_above_that_mixture_meV_per_atom": 21}, "notes_on_the_results": {"notes": ["Through its 2 H and 4 F, Al shares corners with 2 Al (Al–H–Al 180°). That count leaves out Rb.", "No moments survive from a start with parallel spins.", "The band gap is indirect, from A to Γ. The least direct gap lies at a point near k = (0, 0, 0.23). Here k is in the reciprocal axes of the conventional cell."]}, "run_times": {"relaxation_and_ground_state": ["The learned potential PET-MAD, first guess at the structure, which DFT may not use (8 atoms): 12 s on 4 vCPUs (AMD EPYC).", "r²SCAN single point, 2 runs (8 atoms): 4 s (72 k-points, spin-polarised) and 10 s (250 k-points) on 4 vCPUs.", "r²SCAN relaxation (8 atoms, 72 k-points, 5 steps): 11 s on 4 vCPUs (Intel Xeon).", "r²SCAN single point with band energies, 3 runs (8 atoms, 72 k-points): from 6 s (bands at 6 k-points) to 9 s (bands at 12 k-points) on 4 vCPUs (Intel Xeon), summing to 23 s.", "Together these used 4.0 vCPU-minutes."]}}